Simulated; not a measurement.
{"step": "Ru(acac)2(CO)2* + O* → Ru(CH3C(O)CHC(CH2)O)(acac)(CO)2* + OH*", "covered_by": "O*, 12 in the cell, or 7.5 a nm²", "abbreviations": {"acac": "acetylacetonate, C5H7O2"}, "face": "Ru(0001)", "about": "Part of a network of reactions for the thermal atomic layer deposition of Ru on itself. The slab was cut from the crystal at rev-vdW-DF2's lattice (a = 2.711, c = 4.276 Å), and is 6.4 Å thick, with its lowest 50% of atoms held. In rev-vdW-DF2's tests of this slab with Cl, CO and an adatom, a finer k-mesh than the energies' moved an energy of adsorption by up to 0.01 eV (0.5%), a wider cell (where the site was the same) by 0.01 eV (0.6%), and more held layers by 0.07 eV (3.3%), where the percentages are of those energies' mean size.", "method": "Plane-wave PAW DFT in our DFT code. rev-vdW-DF2 made the structures and vibrations, from starts that learned potentials proposed, and r²SCAN+rVV10, optB88-vdW and RPBE are single points on those structures. optB88-vdW is close kin to rev-vdW-DF2, so their agreement shows little. RPBE has no dispersion, so it binds large fragments too weakly, to the slab and to each other. A star marks what is adsorbed. Energies are electronic, with no zero-point energy unless they say so. PET-MAD ran with D3 dispersion. The slab is Ru100, with its lowest 50 atoms held, in a cell of 1.59 nm² by 27.5 Å, with a dipole correction. Its k-mesh is 2×2 shifted for structures and 3×3 shifted for energies, which are extrapolated from a Gaussian smearing of 0.2 eV. Each energy had a search for lower electronic states. rev-vdW-DF2's also tested for a magnet, and the other methods have spin only where it found one. In a bond or a structure the slab's atoms are marked (s) and the layer's (l), and z is from the slab's highest atom under the layer alone. Atoms count as bonded within 1.22 times the sum of their covalent radii plus 0.1 Å, and hollows of different stacking aren't told apart. Wavenumbers are with the slab held still, so by the reduced mass the stretch of a bond to one of its atoms is too low, by up to about half where that atom is much the lighter. The layer is held still too, so the stretch of a heavy atom's bond to one of its light atoms can be several times too low. The layer's copies are spectators, and whatever the equation names is added to them. Every structure has that same count, which stay whole on the slab but are arranged anew, and its energy is taken against the layer alone, as its own search arranged it, which needn't be the lowest way. What is added can squeeze the spectators into the rest of a small cell, which can cost more than on a wide face at this coverage. Only a metal atom that is added, bare or in a complex, may bond to spectators, and not if one of its ligands is their like. Any other bond to one counts as another species, and so as another step. Whether such a layer would form, or last at a process's temperature, isn't tested here. Each reactant and product is at its lowest found, in a cell of its own with the whole layer. But Ru(acac)2(CO)2* was sought by landing the free molecule, so a lower form may lie behind a barrier. A path may pass through such a form, and the values still count from the given one.", "the_layer_alone_in_rev-vdW-DF2": {"copies_by_their_bonds": {"O to 3 Ru": 12}}, "search": "The learned potential PET-MAD began 18 scans and 40 guesses with the bonds half made, tried tops in 64 further arrangements of the spectators, and refined the lowest. DFT tried 3 of its lowest paths, and a lower one may exist. Moves between sites, of the spectators too, are taken to be faster than the step.", "known_errors": ["Against 15 barriers of small molecules on Ru, Rh, Ir and NiAl, derived from measurements (three are those of functionals that match molecular beams, one of them RPBE), the mean absolute error was 0.41 eV (46% of the mean size) in rev-vdW-DF2, 0.50 (55%) in r²SCAN+rVV10, 0.35 (39%) in optB88-vdW and 0.16 (18%) in RPBE. On average rev-vdW-DF2 put the 7 from the gas 0.56 eV (77%) too low, the 5 splittings on the surface 0.29 eV (31%) too low and the 3 recombinations 0.28 eV (22%) too high. In rev-vdW-DF2, 29 differences between them of over 0.2 eV (0.87 on average) were 58% off, and 86% had the right sign. So rev-vdW-DF2 missed our pass mark (0.2 eV and 25%, with differences under 50% off and 85% right in sign). RPBE met it. Trends between faces are barely tested. No measured case had a halogen, a precursor or a large ligand, or was on Mo or a silicide.", "In all 26 whole reactions that were checked against tabulated enthalpies (of metal halides, carbonyls and RuO₄), all four methods put the way from the gaseous precursor to the film too far uphill, by a mean 1.6 to 1.9 eV a molecule (47% to 57% of the mean size). Their spread doesn't show this error, and how it's shared among the steps is unknown.", "That check is of clean faces. Among spectators only two values were checked, water's binding among O on Ru and CO's barrier to burning among O on Rh (with 0.44 of a layer, against the measured 0.5), and the mean absolute error was 0.18 eV (20% of the mean size) in rev-vdW-DF2, 0.33 (37%) in r²SCAN+rVV10, 0.18 (21%) in optB88-vdW and 0.27 (30%) in RPBE. These are too few for a pass.", "A lower arrangement may exist. A fragment that is no step's reactant has seldom had such a start.", "Of 161 random states and tops on covered faces, a search twice as long from another seed found one lower by over 0.1 eV for 29 (18%), by 1.12 eV at most, and only a higher one for 25. It found one for 1 of the 2 that had none.", "In 14 random cases with no spin in the narrower cells, VASP's r²SCAN+rVV10 gave the saddles' heights over their two ends within 0.008 eV of this program's on average (1.0% of their mean size), and 0.04 eV at worst."], "outcome": "The top is a saddle that was converged on DFT's forces, with a negative curvature along its mode. DFT relaxations from its two sides gave the structures before and after it. Those could stop at 0.05 eV/Å, so either may be a shelf and no true minimum.", "top_above_the_reactants_eV": {"covered": {"rev-vdW-DF2": 1.05, "r²SCAN+rVV10": 1.0, "optB88-vdW": 1.08, "RPBE": 1.23, "range": "0.23 eV, 21% of their mean size (0.08 eV without RPBE)"}, "clean": {"rev-vdW-DF2": 1.19, "r²SCAN+rVV10": 1.36, "optB88-vdW": 1.12, "RPBE": 1.0}}, "rise_of_the_top_from_the_clean_face_eV": {"rev-vdW-DF2": 1.51, "r²SCAN+rVV10": 1.51, "optB88-vdW": 1.51, "RPBE": 2.1, "range": "0.59 eV, 36% of their mean size (0.00 eV without RPBE)", "signs": "agree"}, "rates": {"about": "By transition-state theory, at kT/h over the highest in free energy of the top and the two sides, with no tunnelling, diffusion or count of equivalent paths. Where two fragments meet, a constant is per site, and is to be multiplied by both coverages. The adsorbate's atoms vibrate harmonically on a rigid slab, with imaginary modes and those under 50 cm⁻¹ raised to that, which understates the entropy of what is loosely bound. They leave out the layer's own vibrations and the entropy of its arrangements. The products apart have no energy here, so no rise to them is counted.", "°C": [200, 300, 400], "forward": {"rev-vdW-DF2_zero_point_change_to_the_top_eV": -0.12, "rev-vdW-DF2_prefactor_over_the_top_at_300_°C_per_s": "3.6e+12", "log10_rate_constant_per_s": {"rev-vdW-DF2": [2.6, 4.4, 5.7], "r²SCAN+rVV10": [3.1, 4.8, 6.0], "optB88-vdW": [2.3, 4.1, 5.4], "RPBE": [0.7, 2.8, 4.3], "range": [2.4, 2.0, 1.7], "range_without_RPBE": [0.8, 0.7, 0.6]}}}, "in_rev-vdW-DF2": {"apart": {"Ru(acac)2(CO)2*": "Ru to 1 Ru; O to 1 Ru (×3); C to 1 Ru (×2); H to 1 Ru; C to 2 Ru", "O*": "O to 3 Ru"}, "along_the_path": {"before": {"eV_against_the_top_on_the_structures_mesh": -0.82, "parting_C11–H12_Å": 1.14, "forming_H12–O34_Å": 2.59, "bonded": "Ru to 1 Ru; O to 1 Ru (×3); C to 1 Ru (×2); H to 1 Ru; C to 2 Ru; O to 3 Ru"}, "top": {"eV_against_the_top_on_the_structures_mesh": 0.0, "parting_C11–H12_Å": 1.32, "forming_H12–O34_Å": 1.37, "bonded": "Ru to 1 Ru; O to 1 Ru (×3); C to 1 Ru (×2); C to 2 Ru; O to 2 Ru"}, "after": {"eV_against_the_top_on_the_structures_mesh": -0.86, "parting_C11–H12_Å": 2.29, "forming_H12–O34_Å": 0.97, "bonded": "Ru to 1 Ru; O to 1 Ru (×3); C to 1 Ru (×3); C to 2 Ru; O to 2 Ru"}}, "at_the_top": {"bonds_to_the_slab_Å": {"Ru1–Ru(s)": [2.91], "O7–Ru(s)": [2.13], "C8–Ru(s)": [2.23], "C11–Ru(s)": [2.41], "O15–Ru(s)": [2.1], "C32–Ru(s)": [1.95, 2.53], "O33–Ru(s)": [2.26], "O34–Ru(s)": [2.01, 2.02]}, "own_bonds_Å": {"C2–C6": 1.49, "Ru1–O7": 2.14, "C6–O7": 1.34, "C6–C8": 1.44, "C8–C10": 1.44, "C10–C11": 1.47, "C11–H12": 1.32, "Ru1–O15": 2.14, "C10–O15": 1.35, "C16–C20": 1.5, "Ru1–O21": 2.07, "C20–O21": 1.29, "C20–C22": 1.39, "C22–C24": 1.41, "C24–C25": 1.5, "Ru1–O29": 2.04, "C24–O29": 1.28, "Ru1–C30": 1.85, "C30–O31": 1.15, "Ru1–C32": 2.06, "C32–O33": 1.22}, "bader_charge_e": -1.18, "bader_charges_e": {"Ru1": 1.25, "C2": 0.03, "C6": 0.6, "O7": -1.07, "C8": -0.11, "C10": 0.54, "C11": -0.25, "O15": -1.08, "C16": 0.02, "C20": 0.71, "O21": -1.08, "C22": -0.05, "C24": 0.75, "C25": 0.02, "O29": -1.04, "C30": 0.98, "O31": -1.08, "C32": 0.6, "O33": -1.08, "O34": -0.86}, "work_function_eV": {"the_layer_alone": 6.06, "with_it": 4.64}, "wavenumbers_cm-1": "1393i 41 49 53 66 72 83 97 100 111 116 117 151 163 170 195 199 216 226 244 254 259 263 276 283 290 324 338 350 366 383 407 417 426 435 440 479 494 511 521 540 549 561 566 589 602 623 634 646 668 681 778 828 872 874 920 927 937 963 983 996 1004 1010 1012 1018 1119 1181 1216 1230 1252 1259 1281 1339 1341 1346 1349 1383 1403 1404 1411 1420 1426 1429 1442 1471 1507 1538 1543 2007 2882 2913 2941 2951 3006 3012 3014 3046 3052 3056 3058 3063 3113", "to_the_nearest_spectators_Å": ["H14–O(l) 2.44", "H5–O(l) 2.70", "H9–O(l) 2.73"], "structure_Å": "Ru1 0.00 0.00 2.77; C2 3.99 0.70 3.13; H3 3.58 0.64 4.16; H4 4.98 0.24 3.11; H5 4.06 1.76 2.86; C6 2.99 -0.02 2.28; O7 1.88 0.67 2.00; C8 3.08 -1.45 2.13; H9 3.98 -1.91 2.56; C10 1.94 -2.31 1.99; C11 2.03 -3.75 2.28; H12 1.10 -4.53 1.76; H13 1.41 -3.94 3.19; H14 3.04 -4.14 2.44; O15 0.68 -1.84 1.92; C16 2.15 -2.03 5.95; H17 2.39 -1.19 6.61; H18 3.04 -2.24 5.34; H19 1.92 -2.91 6.57; C20 1.00 -1.67 5.05; O21 1.23 -0.64 4.31; C22 -0.16 -2.43 5.05; H23 -0.20 -3.30 5.70; C24 -1.34 -2.13 4.32; C25 -2.52 -3.05 4.41; H26 -3.45 -2.50 4.20; H27 -2.42 -3.81 3.62; H28 -2.58 -3.55 5.38; O29 -1.51 -1.12 3.56; C30 -0.39 1.58 3.64; O31 -0.60 2.56 4.22; C32 -1.69 0.53 1.70; O33 -2.85 0.66 2.05; O34 -0.07 -5.20 1.52; Ru(s) -0.72 0.62 0.02; Ru(s) 1.98 0.70 -0.13; Ru(s) 3.32 -1.61 -0.08; Ru(s) 1.99 -4.02 -0.11; Ru(s) 0.62 -1.67 -0.17; Ru(s) -3.43 0.67 -0.13; Ru(s) 0.62 -6.28 -0.03; Ru(s) -0.66 -4.07 -0.05; O(l) 4.63 -5.53 1.21; O(l) 4.66 3.79 1.17; O(l) 5.97 -3.21 1.21"}}, "notes": ["Some of the clean face's values are from a cell of another width."], "run_times": ["a search for a fragment's layers with the learned potential PET-MAD (137 atoms): 3,325 s on 16 vCPUs (AMD EPYC).", "anneals by molecular dynamics, and relaxations with a learned potential, and not DFT (112 atoms): 113 s on one shared H100.", "relaxations with a learned potential, and not DFT (112 atoms): 1 s on one shared H100.", "rev-vdW-DF2 relaxation of a slab in our DFT code, 4 runs (112 atoms): 83 to 99 s each on 16 vCPUs (AMD EPYC).", "rev-vdW-DF2 single point on a slab in our DFT code, with a search for lower electronic states, 3 runs (112 atoms): 66 to 700 s each on 16 vCPUs (AMD EPYC).", "a search for a fragment's poses with the learned potential PET-MAD (133 atoms): 1,183 s on 16 vCPUs (AMD EPYC).", "a search for a step's saddles with the learned potential PET-MAD, 2 runs (134 to 146 atoms): 1,104 to 1,632 s each on 16 vCPUs (AMD EPYC, Intel Xeon).", "a search for a fragment's poses among spectators with the learned potential PET-MAD (145 atoms): 1,047 s on 16 vCPUs (Intel Xeon).", "rev-vdW-DF2 search for a saddle and its ends in our DFT code, with the learned potential PET-MAD choosing the steps (146 atoms): 3,034 s on 16 vCPUs (AMD EPYC).", "r²SCAN+rVV10 single point on a slab in our DFT code, with a search for lower electronic states, 2 runs (112 to 146 atoms): 411 to 1,626 s each on 16 vCPUs (AMD EPYC, Intel Xeon).", "optB88-vdW single point on a slab in our DFT code, with a search for lower electronic states, 2 runs (112 to 146 atoms): 93 to 261 s each on 16 vCPUs (AMD EPYC, Intel Xeon).", "RPBE single point on a slab in our DFT code, with a search for lower electronic states, 2 runs (112 to 146 atoms): 111 to 144 s each on 16 vCPUs (AMD EPYC).", "a run of our DFT code that needed more memory (146 atoms): 467 s on 16 vCPUs (AMD EPYC).", "rev-vdW-DF2 single point on a slab in our DFT code, with a search for lower electronic states (146 atoms): 560 s on 32 vCPUs (AMD EPYC).", "rev-vdW-DF2 force constants of an adsorbate by finite differences in our DFT code, 6 runs (146 atoms): 1,431 to 3,494 s each on 16 vCPUs (AMD EPYC, Intel Xeon)."]}